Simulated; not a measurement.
{"formula": "CdSiAs2", "space_group": "I-42d", "property": "point defect", "of": {"defect": "Li on Cd's site"}, "method": {"name": "HSE06 supercell at one k-point, with the atoms held where r²SCAN left them after a search in PBEsol, and corrected for its size", "program": "VASP 6.6.1, with our DFT code for the band gap and the permittivities, and pydefect 0.10.1 for the correction", "known_error": "Only two deep acceptors' levels were checked, which were 0.06 and 0.13 eV deeper than measured."}, "notes": ["Charges from +1 to −1 were calculated, in a supercell of 48 atoms whose images lie 10.8 Å apart. There, at one mean-value k-point, away from Γ, VASP relaxed six defect structures with PBEsol, and then, with r²SCAN, the best at each charge that the defect held. A relaxation stops, often at its first step in the second functional, once it is predicted to gain under 4 meV more in the first or 8 meV in the second, and that gain is counted. One that runs out of steps may have up to 50 meV left. The size correction (after Kumagai and Oba) uses a static permittivity of 13.5 to 14.1 by axis.", "Only the nearest neighbours are listed, so longer bonds may be left out.", "A shallow level's depth isn't the hybrid's own, since the model takes its mass and permittivity from the study in r²SCAN."], "structure": {"cell": {"a": 5.918, "c": 10.937}, "sites": [["Cd", "4a", 0, 0, 0], ["Si", "4b", 0, 0, 0.5], ["As", "8d", 0.2905, 0.25, 0.125]], "relaxed_in": "r²SCAN", "starting_structure": "a calculated one from the Materials Project"}, "values": {"host_band_gap_eV": 1.43, "stable_charges": [0, -1], "transition_levels": [{"charges": "0/-1", "above_valence_band_eV": 0.02, "below_conduction_band_eV": 1.41, "kind": "shallow acceptor"}]}, "ground_state": {"method": "r²SCAN", "program": "our DFT code", "energy_above_hull_meV_per_atom": 0, "magnetic_order": "none"}, "notes_on_the_results": {"notes": ["VASP then ran HSE06 on two of the defect's structures and on the perfect cell, with the atoms held. Those are the states that were stable in r²SCAN or might become so, and the hybrid hasn't tested any other charge. The valence-band top is the perfect cell's highest level, moved by r²SCAN's step from its k-point to the true top, and the gap of 1.4 eV is HSE06's by our DFT code.", "As the Fermi level rises through the gap, the defect's charge goes from 0 to −1. (0/−1) is shallow: no deeper state of its hole was found, and a hydrogen-like model with a calculated band mass of 0.27 free-electron masses binds it by roughly 0.019 eV. No positive state was found to be stable in the gap.", "Counting from the valence-band top, the study from r²SCAN's energies, in the same gap, has (0/−1) shallow, about 0.019 eV from the valence-band top by a hydrogen-like model.", "At a charge of −1, it has 4 As at 2.53 Å, where Cd had 4 As at 2.65 Å.", "The remaining notes are on the crystal's structure and ground state.", "At its size, the gap in r²SCAN is typically 20 to 40% too narrow, by our tests, and can be under half the real one."]}, "run_times": {"this_property": ["Our DFT code, r²SCAN single point (8 atoms, 75 k-points): 4 s on 4 vCPUs (AMD EPYC).", "Our DFT code, HSE06 single point with band energies (8 atoms, 75 k-points, bands at 4 k-points): 55 s on 16 vCPUs (Intel Xeon).", "Our DFT code, r²SCAN single point with band energies (8 atoms, 5×5×5 k-mesh, bands at 4 k-points): 9 s on 4 vCPUs (AMD EPYC).", "Our DFT code, r²SCAN DFPT Γ-point phonons, permittivity and Born charges with their ground state (8 atoms, 147 k-points, 147-point k-mesh for the density and further k-points of its own for the field's response): 3.1 min on 4 vCPUs (Intel Xeon 6975P-C).", "pydefect, finite-size charge corrections, 7 runs: 2 s each on 4 vCPUs, summing to 14 s.", "Its runs, timed or not, include those on the perfect crystal, and the semilocal search for the defect's structures."]}}